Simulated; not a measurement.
{"formula": "WCl4", "space_group": "C2/m", "property": "relaxed structure and ground state", "method": {"name": "r²SCAN+D4", "program": "dft", "in_general": "The crystal is relaxed with density functional theory in a plane-wave PAW code, using r²SCAN+D4, with spin. That is r²SCAN, a meta-GGA functional, with the D4 correction for dispersion forces. DFT starts from a learned potential's guess (PET-MAD or PET-OMat) where that lies near the starting structure, and from the starting structure too where the guess goes far. A few collinear magnetic orders are tried wherever a moment survives, and the relaxation keeps the starting symmetry unless such an order lowers it. All this is at 0 K, for perfectly ordered crystals, without zero-point energy, spin–orbit coupling or a Hubbard U. D4 adds an attraction between pairs of atoms, whose strength goes by their elements, their numbers of neighbours and their estimated charges, and a term for triples. For many elements the pairs' strength can change abruptly with the number of neighbours, which put steps of up to 40 meV per atom in the energies of their measured crystals as we scaled the cells. Such steps turned up with Be, Na, Mg, K, Ca, Cr, Mn, Fe, Co, Ni, Rb, Sr, Tc, Ru, Pd, In, Sn, Cs, Ba, Eu, Re, Os, Tl and Pb, though seldom with some of them. Smaller ones, of up to about 7 meV per atom, also turned up with some of the other elements, most often Mo and W."}, "values": {"volume_Å3_per_atom": 23.51, "density_g_per_cm3": 4.6, "formation_energy_eV_per_atom": -1.1, "band_gap_eV": 0.4, "least_direct_gap_eV": 0.5, "magnetic_order": "none"}, "structure": {"cell": {"a": 11.879, "b": 6.446, "c": 8.147, "beta": 131.09}, "sites": [["W", "4g", 0, 0.2038, 0], ["Cl", "4i", 0.2177, 0, 0.1849], ["Cl", "4i", 0.3184, 0, 0.8456], ["Cl", "8j", 0.0256, 0.2383, 0.303]], "relaxed_in": "r²SCAN+D4", "starting_structure": "a calculated one from the Materials Project", "before_relaxation": {"space_group": "C2/m", "cell": {"a": 12.186, "b": 6.467, "c": 8.289, "beta": 130.82}, "sites": [["W", "4g", 0, 0.2036, 0], ["Cl", "4i", 0.212, 0, 0.1833], ["Cl", "4i", 0.3233, 0, 0.8472], ["Cl", "8j", 0.0216, 0.2383, 0.295]]}}, "notes_on_the_results": {"notes": ["Relaxed WCl₄: space group C2/m, 10 atoms in the primitive cell, 23.51 Å³ per atom, 4.60 g/cm³", "Neighbours: W has 6 Cl (2 at 2.29, 2 at 2.36 and 2 at 2.51 Å) and 1 W at 2.63 Å [WCl₆ octahedron, angles 81 to 112°]. Cl1 has 2 W at 2.36 Å (68° apart). Cl2 has 2 W at 2.51 Å (99° apart). Cl3 has 1 W at 2.29 Å.", "The strongest bonds, judged by their lengths, form chains, and the shortest contact between those is Cl–Cl at 3.54 Å.", "Formation energy: −1.100 eV per atom, from bcc W (space group Im-3m) and Cl₂ molecules.", "Magnetism: no moments. No lower state came from starting with parallel or opposed spins.", "Band gap (r²SCAN+D4): 0.40 eV, indirect, from a point near k = (0, 0.74, 0) to the zone-boundary point k = (1, 0, −0.5). The least direct gap is 0.50 eV, at a point near k = (0, 0.72, 0). Here k is in the reciprocal axes of the conventional cell."]}, "run_times": {"this_calculation": ["r²SCAN+D4 single point, 4 runs (10 atoms): from 6 s (45 k-points, light settings) to 20 s (6×6×6 k-mesh) on 4 vCPUs (AMD EPYC), summing to 53 s.", "r²SCAN+D4 relaxation, 2 runs (10 atoms): 11 s (100 k-points, 7 steps) and 17 s (180 k-points, 2 steps) on 16 vCPUs (AMD EPYC).", "r²SCAN+D4 single point with band energies (10 atoms, 100 k-points, bands at 196 k-points): 11 s on 16 vCPUs (AMD EPYC).", "r²SCAN+D4 single point with band energies, 2 runs (10 atoms, 100 k-points): 7 s (bands at 15 k-points) and 9 s (bands at 31 k-points) on 4 vCPUs (AMD EPYC).", "Together these used 15 vCPU-minutes."]}}